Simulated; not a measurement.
{"formula": "YCo2P2", "space_group": "P4/nmm", "property": "magnetic ground state among collinear orders", "method": {"name": "r²SCAN", "program": "dft", "known_error": "On metals of V to Ni other than oxides and halides in our tests, it told rightly whether a magnet has a net moment or is an antiferromagnet in 82 of 96, made strong magnets' net moments 14% too large on average, and gave moments to 13 of 22 that have no magnetic order. Its competing phases and elements may have used any of our builds. Put on one zero, their energies agreed within 0.13 meV per atom in nine of ten, but about one magnetic run in fifty ended in another state."}, "notes": ["The moments are spins alone, and a site's is that within a sphere whose radius is about 0.4 of its atom's shortest bond.", "A label such as Co1 counts that element's sites, in the structure's order.", "Moments that are too large can reverse the polarisation's sign, as they do in iron.", "r²SCAN puts the magnetic metals Cr, Fe and Co too low in energy beside many of their compounds, so one that has been made can seem unstable, most of all where that element is among its competing phases.", "In our tests r²SCAN made most magnetic metals' net moments too large, a few by over half. A weak moment can be several times too large, and even a large one may not be real."], "caution": "Some of these results are doubtful; see the notes after them.", "structure": {"origin_choice": 2, "cell": {"a": 3.912, "c": 8.975}, "sites": [["Y", "2c", 0.25, 0.25, 0.2556], ["Co", "2a", 0.75, 0.25, 0], ["Co", "2c", 0.25, 0.25, 0.6132], ["P", "2b", 0.75, 0.25, 0.5], ["P", "2c", 0.25, 0.25, 0.8674]], "relaxed_in": "r²SCAN", "starting_structure": "a calculated one from the Alexandria database"}, "values": {"magnetic_order": "ferromagnetic", "kind_of_order_is_decided_in_this_method": false, "net_moment_μB_per_formula_unit": 0.67, "magnetisation_T": 0.11, "site_moments_μB": {"Co1": 0.76, "Co2": -0.03}, "spin_polarisation_at_fermi_level_percent": -5, "list_of_orders": [{"order": "parallel spins", "energy_meV_per_magnetic_atom": 0}, {"order": "spins opposed in none of the Co1–Co1 pairs at 2.77 Å and all at 8.97 Å", "energy_meV_per_magnetic_atom": 0.4}, {"order": "spins opposed in half of the Co1–Co1 pairs at 2.77 Å and all at 8.97 Å", "energy_meV_per_magnetic_atom": 20}, {"order": "spins opposed in half of the Co1–Co1 pairs at 2.77 Å and none at 8.97 Å", "energy_meV_per_magnetic_atom": 26}, {"order": "spins opposed in all of the Co1–Co1 pairs at 2.77 Å and all at 8.97 Å (0.3 μB on Co)", "energy_meV_per_magnetic_atom": 89}]}, "ground_state": {"method": "r²SCAN", "program": "dft", "energy_above_hull_meV_per_atom": 43}, "notes_on_the_results": {"notes": ["By their coarse meshes of k-points, the list's energies can be several meV off.", "The polarisation is averaged over about 0.1 eV, and is negative since it favours the minority spin.", "The crystal lies 43 meV per atom above another structure of this formula, one built by analogy with a form of SmCo₂P₂, in space group I4/mmm.", "The magnetic order is undecided, since the lowest states are too close to rank with confidence. The values are for one of them.", "This is the lowest state found from 11 collinear starts. The list's distances and energies, per magnetic atom, are from rougher runs with fewer k-points, on the structure relaxed from parallel spins. The list leaves out further states, from +30 up. The atoms that count as magnetic here are half of the Co."]}}